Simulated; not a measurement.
{"formula": "CdInO(AsO4)", "space_group": "C2/c", "property": "effective masses", "method": {"name": "r²SCAN without spin–orbit coupling or phonons, as the bare bands' conductivity masses, averaged over each edge's carriers at 300 K", "program": "The DFT code and BoltzTraP2 26.3.1", "known_error": "We have no test on bands as narrow as its holes', whose masses depend strongly on the functional, and whose real carriers often hop as small polarons, while in our tests the electrons' masses of 12 semiconductors were 8% off HSE06's."}, "notes": ["A carrier's mass is the harmonic mean over directions.", "The distance to the next band is the least at one k-point, among the states within 0.1 eV of the edge.", "Values are capped at 50 mₑ. A heavier mass is only rough, and the interpolation's noise can make it far too light.", "The remaining notes are on the crystal's structure and ground state.", "The gap of an oxide of Zn, Cd, In or tetravalent Sn in r²SCAN is often half the real one."], "structure": {"cell": {"a": 7.068, "b": 8.965, "c": 7.358, "beta": 113.15}, "sites": [["Cd", "4e", 0, 0.3279, 0.25], ["In", "4a", 0, 0, 0], ["As", "4e", 0, 0.6674, 0.25], ["O", "4e", 0, 0.0943, 0.25], ["O", "8f", 0.1099, 0.2248, 0.6298], ["O", "8f", 0.1657, 0.4535, 0.914]], "relaxed_in": "r²SCAN", "starting_structure": "a calculated one from the Alexandria database"}, "values": {"electron_mass_mₑ": 0.3, "electron_masses_by_direction_mₑ": {"along b": 0.27, "at 4° from the normal to the ab plane": 0.3, "at 4° from a": 0.33}, "electron_density_of_states_mass_mₑ": 0.29, "effective_density_of_conduction_states_at_300_K_per_cm3": 4e+18, "conduction_bottom_at": "Γ", "distance_to_the_next_conduction_band_eV": 2.95, "hole_mass_mₑ": 9.0, "hole_masses_by_direction_mₑ": {"along c": 3.7, "normal to the bc plane": 21, "along b": "over 50"}, "hole_density_of_states_mass_mₑ": 18, "effective_density_of_valence_states_at_300_K_per_cm3": 1.9e+21, "valence_top_at": "Γ", "distance_to_the_next_valence_band_eV": 0.05}, "ground_state": {"method": "r²SCAN", "program": "dft", "energy_above_hull_meV_per_atom": 18, "magnetic_order": "none"}, "notes_on_the_results": {"notes": ["Holes, whose edge lies at Γ: 3.67 mₑ along c, 20.9 normal to the bc plane and 86 along b, with a harmonic mean of 9.03. Their density-of-states mass, with all bands and valleys, is 17.6 mₑ. At the edge's own wavevector, the next band lies 0.24 eV lower. Among the states within 0.1 eV of the edge, that vertical distance falls to about 0.05 eV."]}, "run_times": {"this_property": ["r²SCAN single point with band energies, 5 runs (16 atoms, 45 k-points): from 12 s (bands at 88 k-points) to 30 s (bands at 320 k-points) on 16 vCPUs (Intel Xeon), summing to 92 s.", "BoltzTraP2, band interpolation and Boltzmann transport (16 atoms, 5 bands, 480 irreducible k-points): 10 s on 4 vCPUs (AMD EPYC).", "Together these used 25 vCPU-minutes."]}}